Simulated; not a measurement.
{"fragment": "CH3CHOH", "formula": "C2H5O", "covered_by": "(CH3)3CN*, 5 in the cell, or 2.9 a nm²", "face": "Mo(110)", "about": "Part of a network of reactions for the thermal atomic layer deposition of Mo on itself. The slab was cut from the crystal at rev-vdW-DF2's lattice (a = 3.149 Å), and is 6.7 Å thick, with its lowest 50% of atoms held. In rev-vdW-DF2's tests of this slab with Cl, CO and an adatom, a finer k-mesh than the energies' moved an energy of adsorption by up to 0.03 eV (1.5%), a wider cell (where the site was the same) by 0.02 eV (0.8%), and more held layers by 0.02 eV (0.9%), where the percentages are of those energies' mean size. ", "method": "Plane-wave PAW DFT in our DFT code. rev-vdW-DF2 made the structures and vibrations, from starts that learned potentials proposed, and r²SCAN+rVV10, optB88-vdW and RPBE are single points on those structures. optB88-vdW is close kin to rev-vdW-DF2, so their agreement shows little. RPBE has no dispersion, so it binds large fragments too weakly, to the slab and to each other. A star marks what is adsorbed. Energies are electronic, with no zero-point energy unless they say so. PET-MAD ran with D3 dispersion. The slab is Mo100, with its lowest 50 atoms held, in a cell of 1.75 nm² by 25 Å, with a dipole correction. Its k-mesh is 2×2 shifted for structures and 3×3 for energies, which are extrapolated from a Gaussian smearing of 0.2 eV. Each energy had a search for lower electronic states. rev-vdW-DF2's also tested for a magnet, and the other methods have spin only where it found one. In a bond or a structure the slab's atoms are marked (s) and the layer's (l), and z is from the slab's highest atom under the layer alone. Atoms count as bonded within 1.22 times the sum of their covalent radii plus 0.1 Å, and hollows of different stacking aren't told apart. Wavenumbers are with the slab held still, so by the reduced mass the stretch of a bond to one of its atoms is too low, by up to about half where that atom is much the lighter. The layer is held still too, so the stretch of a heavy atom's bond to one of its light atoms can be several times too low. The layer's copies are spectators, and whatever the equation names is added to them. Every structure has that same count, which stay whole on the slab but are arranged anew, and its energy is taken against the layer alone, as its own search arranged it, which needn't be the lowest way. What is added can squeeze the spectators into the rest of a small cell, which can cost more than on a wide face at this coverage. Only a metal atom that is added, bare or in a complex, may bond to spectators, and not if one of its ligands is their like. Any other bond to one counts as another species, and so as another step. Whether such a layer would form, or last at a process's temperature, isn't tested here.", "the_layer_alone_in_rev-vdW-DF2": {"copies_by_their_bonds": {"N to 3 Mo": 5}}, "known_errors": ["Against 9 binding energies of H, O and small molecules on Ru, Rh and Ir, derived from measurements, the mean absolute error was 0.33 eV (29% of the mean size) in rev-vdW-DF2, 0.49 (43%) in r²SCAN+rVV10, 0.33 (29%) in optB88-vdW and 0.29 (25%) in RPBE. In rev-vdW-DF2, all of them were too strong. RPBE's error is mostly that of NH₃ and two alkanes, which it binds too weakly or not at all. In rev-vdW-DF2, 7 differences between them of over 0.2 eV (0.61 on average) were 25% off, and 100% had the right sign. So rev-vdW-DF2 missed our pass mark (0.2 eV and 25%, with differences under 50% off and 85% right in sign). Trends between faces are barely tested. No measured case had a halogen, a precursor or a large ligand, or was on Mo or a compound.", "That check is of clean faces. Among spectators only two values were checked, water's binding among O on Ru and CO's barrier to burning among O on Rh (with 0.44 of a layer, against the measured 0.5), and the mean absolute error was 0.18 eV (20% of the mean size) in rev-vdW-DF2, 0.33 (37%) in r²SCAN+rVV10, 0.18 (21%) in optB88-vdW and 0.27 (30%) in RPBE. These are too few for a pass.", "A lower arrangement may exist. A fragment that is no step's reactant has seldom had such a start.", "Of 161 random states and tops on covered faces, a search twice as long from another seed found one lower by over 0.1 eV for 29 (18%), by 1.12 eV at most, and only a higher one for 25. It found one for 1 of the 2 that had none.", "In 14 random cases with no spin in the narrower cells, VASP's r²SCAN+rVV10 gave the saddles' heights over their two ends within 0.008 eV of this program's on average (1.0% of their mean size), and 0.04 eV at worst."], "search": "The learned potential PET-MAD relaxed 73 starts, and then 32 changes to the lowest. Some were set aside, as it broke up (1 start); it bonded to a spectator (1 start). Another learned potential relaxed the lowest again. DFT relaxed 4 of the proposed structures.", "reaction": "2 CH4(g) + H2O(g) → CH3CHOH* + 2.5 H2(g)", "its_energy_eV": {"covered": {"rev-vdW-DF2": 1.36, "r²SCAN+rVV10": 1.37, "optB88-vdW": 1.3, "RPBE": 3.14, "range": "1.84 eV, 103% of their mean size (0.07 eV without RPBE)", "signs": "agree"}, "clean": {"rev-vdW-DF2": 0.98, "r²SCAN+rVV10": 1.03, "optB88-vdW": 0.97, "RPBE": 2.14}}, "rise_from_the_clean_face_eV": {"rev-vdW-DF2": 0.37, "r²SCAN+rVV10": 0.34, "optB88-vdW": 0.33, "RPBE": 1.0, "range": "0.67 eV, 131% of their mean size (0.04 eV without RPBE)", "signs": "agree"}, "in_rev-vdW-DF2": {"bonded": "C to 2 Mo; H to 1 Mo; O to 1 Mo", "bonded_on_the_clean_face": "C to 2 Mo; H to 1 Mo; O to 1 Mo", "bonds_to_the_slab_Å": {"C5–Mo(s)": [2.27, 2.54], "H6–Mo(s)": [2.08], "O7–Mo(s)": [2.23]}, "own_bonds_Å": {"C1–H2": 1.1, "C1–H3": 1.11, "C1–H4": 1.1, "C1–C5": 1.53, "C5–H6": 1.15, "C5–O7": 1.5, "O7–H8": 0.98}, "bader_charge_e": -0.55, "bader_charges_e": {"C1": 0.03, "H2": 0.01, "H3": -0.02, "H4": 0.01, "C5": 0.02, "H6": -0.08, "O7": -1.06, "H8": 0.55}, "work_function_eV": {"the_layer_alone": 3.5, "with_it": 3.31}, "wavenumbers_cm-1": "145 149 163 209 239 308 373 444 469 723 945 955 1044 1100 1182 1324 1338 1412 1425 2412 2879 2998 3040 3504", "to_the_nearest_spectators_Å": ["H8–H(l) 1.84", "H4–H(l) 2.11", "H2–H(l) 2.11"], "structure_Å": "C1 0.00 0.00 3.10; H2 1.05 0.30 3.20; H3 -0.53 0.30 4.02; H4 -0.04 -1.09 3.01; C5 -0.61 0.66 1.86; H6 -1.74 0.46 1.94; O7 -0.49 2.14 2.08; H8 -1.29 2.47 2.53; Mo(s) -2.19 0.17 -0.07; Mo(s) 0.51 0.10 -0.04; Mo(s) -0.42 2.75 -0.06; H(l) -3.02 2.38 3.16; H(l) -0.49 -3.15 2.84; H(l) 2.62 -1.10 3.11"}, "notes": ["Some of the clean face's values are from a cell of another width."], "run_times": ["a search for a fragment's layers with the learned potential PET-MAD (226 atoms): 4,236 s on 16 vCPUs (AMD EPYC).", "anneals by molecular dynamics, and relaxations with a learned potential, and not DFT (170 atoms): 142 s on one shared H100.", "relaxations with a learned potential, and not DFT, 2 runs (170 to 178 atoms): 1 to 2 s each on one shared H100.", "rev-vdW-DF2 relaxation of a slab in our DFT code, 8 runs (170 to 178 atoms): 277 to 564 s each on 16 vCPUs (AMD EPYC).", "a run of our DFT code that needed more memory, 2 runs (170 to 178 atoms): 297 to 1,066 s each on 16 vCPUs (AMD EPYC, Intel Xeon).", "rev-vdW-DF2 single point on a slab in our DFT code, with a search for lower electronic states, 2 runs (170 to 178 atoms): 269 to 303 s each on 32 vCPUs (AMD EPYC).", "a search for a fragment's poses with the learned potential PET-MAD (108 atoms): 820 s on 16 vCPUs (Intel Xeon).", "a search for a fragment's poses among spectators with the learned potential PET-MAD (178 atoms): 1,093 s on 16 vCPUs (AMD EPYC).", "r²SCAN+rVV10 single point on a slab in our DFT code, with a search for lower electronic states, 2 runs (170 to 178 atoms): 286 to 345 s each on 16 vCPUs (AMD EPYC).", "optB88-vdW single point on a slab in our DFT code, with a search for lower electronic states, 2 runs (170 to 178 atoms): 108 to 147 s each on 16 vCPUs (AMD EPYC).", "RPBE single point on a slab in our DFT code, with a search for lower electronic states, 2 runs (170 to 178 atoms): 95 to 393 s each on 16 vCPUs (AMD EPYC, Intel Xeon).", "rev-vdW-DF2 single point on a slab in our DFT code, with a search for lower electronic states (170 atoms): 82 s on 16 vCPUs (AMD EPYC).", "rev-vdW-DF2 force constants of an adsorbate by finite differences in our DFT code, 2 runs (178 atoms): 846 to 983 s each on 16 vCPUs (AMD EPYC)."]}